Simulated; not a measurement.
{"formula": "CeNiZn", "space_group": "P-62m", "property": "magnetic ground state among collinear orders", "method": {"name": "r²SCAN", "program": "dft", "known_error": "On compounds of Ce, Yb and the actinides in our tests, it told rightly whether a magnet has a net moment or is an antiferromagnet in 29 of 41, and gave moments to 30 of 43 that have no magnetic order."}, "notes": ["The moments are spins alone, and a site's is that within a sphere whose radius is about 0.4 of its atom's shortest bond.", "A label such as Ni2 counts that element's sites, in the structure's order.", "The polarisation is averaged over about 0.1 eV.", "r²SCAN leaves the 4f electron of trivalent Ce at the Fermi level, which can make an insulator a metal. A partly filled 4f shell has several states in r²SCAN, and a calculation can end in one that is up to 0.1 eV per atom above the lowest.", "The moment on Ce is the spin alone, without the orbital moment, which opposes the spin and is usually larger."], "caution": "Some of these results are doubtful; see the notes after them.", "values": {"magnetic_order": "ferromagnetic", "kind_of_order_is_decided_in_this_method": true, "net_moment_μB_per_formula_unit": 0.44, "magnetisation_T": 0.095, "site_moments_μB": {"Ce": 0.37, "Ni2": -0.05}, "spin_polarisation_at_fermi_level_percent": 20, "list_of_orders": [{"order": "parallel spins", "energy_meV_per_magnetic_atom": 0}, {"order": "no moments", "energy_meV_per_magnetic_atom": 3.1}]}, "structure": {"cell": {"a": 6.994, "c": 3.826}, "sites": [["Ce", "3f", 0.4177, 0, 0], ["Ni", "1a", 0, 0, 0], ["Ni", "2d", "1/3", "2/3", 0.5], ["Zn", "3g", 0.7676, 0, 0.5]], "relaxed_in": "r²SCAN", "starting_structure": "a calculated one from the Materials Project"}, "ground_state": {"method": "r²SCAN", "program": "dft", "energy_above_hull_meV_per_atom": 27}, "notes_on_the_results": {"notes": ["By their coarse meshes of k-points, the list's energies can be several meV off.", "DFT often gives a metal weak moments that the real one lacks, so this one's may not be real.", "This is the lowest state found from seven collinear starts. The list's distances and energies, per Ce, are from rougher runs with fewer k-points, on the structure relaxed from parallel spins. With the full k-points, and relaxed only where that promised a gain, the best other state lies 4.4 meV per Ce higher."]}}